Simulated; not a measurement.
{"step": "MoO(NH2)* → MoO* + NH2*", "face": "β-Mo₂N(001)", "about": "Part of a network of reactions for the thermal atomic layer deposition of Mo2N on itself. The slab was cut from the crystal at rev-vdW-DF2's lattice (a = 4.244, c = 7.987 Å), and is 10.3 Å thick, with its lowest 67% of atoms held and Mo and N outermost. In rev-vdW-DF2 it had the lowest surface energy of 12 endings with the film's own formula, of 8 low-index faces that aren't polar, each in its smallest cell. In rev-vdW-DF2's tests of this slab with Cl, CO and an adatom, a finer k-mesh than the energies' moved an energy of adsorption by up to 0.03 eV (1.3%), a wider cell (where the site was the same) by 0.01 eV (0.4%), and more held layers by 0.01 eV (0.6%), where the percentages are of those energies' mean size. In rev-vdW-DF2 3.5% of the bulk crystal's phonon modes are imaginary, down to 125i cm⁻¹, so it may distort, though this slab didn't. By that functional's static energies this ending would take up more N wherever the film is stable, so a lone fragment here binds to a face that would probably be partly covered. Vibrations are taken on a rigid slab, so by the reduced mass the stretch of a bond to one of its N, other than H's, can be a quarter or more too low. The film is taken to be this form of the crystal, though it may grow in another, or be amorphous.", "method": "Plane-wave PAW DFT in our DFT code. rev-vdW-DF2 made the structures and vibrations, from starts that learned potentials proposed, and r²SCAN+rVV10, optB88-vdW and RPBE are single points on those structures. optB88-vdW is close kin to rev-vdW-DF2, so their agreement shows little, and RPBE has no dispersion, so it binds large fragments too weakly. A star marks what is adsorbed. Each fragment is alone in its cell on a clean face, where a film that grows is crowded and rough. Energies are electronic, with no zero-point energy unless they say so. The slab is Mo72N36, with its lowest 72 atoms held, in a cell of 1.08 nm² by 25 Å, with a dipole correction. Its k-mesh is 2×2 shifted for structures and 3×3 shifted for energies, which are extrapolated from a Gaussian smearing of 0.2 eV. Each energy had a search for lower electronic states. rev-vdW-DF2's also tested for a magnet, and the other methods have spin only where it found one. Wavenumbers are with the slab held still, so by the reduced mass the stretch of a bond to one of its atoms is too low, by up to about half where that atom is much the lighter. Reactants and products are each at their lowest found, and apart, from runs that aren't among those timed here. Atoms count as bonded within 1.22 times the sum of their covalent radii plus 0.1 Å, and hollows of different stacking aren't told apart.", "search": "The learned potential PET-MAD began 18 scans and 40 guesses with the bonds half made, and refined the lowest, which it also tried at 24 other places. Another learned potential climbed from 32 copies of the lowest tops. DFT tried 2 of the lowest paths, and a lower one may exist. Moves between sites and conformers are taken to be faster than the step. One calculator jumped between all these structures, which is the likely cause of any warning on its trajectory's energy.", "known_errors": ["Against 15 barriers of small molecules on Ru, Rh, Ir and NiAl, derived from measurements (three are those of functionals that match molecular beams, one of them RPBE), the mean absolute error was 0.41 eV (46% of the mean size) in rev-vdW-DF2, 0.50 (55%) in r²SCAN+rVV10, 0.35 (39%) in optB88-vdW and 0.16 (18%) in RPBE. On average rev-vdW-DF2 put the 7 from the gas 0.56 eV (77%) too low, the 5 splittings on the surface 0.29 eV (31%) too low and the 3 recombinations 0.28 eV (22%) too high. In rev-vdW-DF2, 29 differences between them of over 0.2 eV (0.87 on average) were 58% off, and 86% had the right sign. So rev-vdW-DF2 missed our pass mark (0.2 eV and 25%, with differences under 50% off and 85% right in sign). RPBE met it. Trends between faces are barely tested. No measured case had a halogen, a precursor or a large ligand, or was on Mo or a silicide.", "In all 26 whole reactions that were checked against tabulated enthalpies (of metal halides, carbonyls and RuO₄), all four methods put the way from the gaseous precursor to the film too far uphill, by a mean 1.6 to 1.9 eV a molecule (47% to 57% of the mean size). Their spread doesn't show this error, and how it's shared among the steps is unknown.", "A random 162 steps were searched again on PET-MAD alone, about three times as hard and from another seed. In rev-vdW-DF2 its top was over 0.1 eV lower (about 14% of a typical barrier) in 24, and that much higher in 11. Only 10 of the lower ones were converged saddles that lead to the products, and those were at most 0.5 eV lower.", "As a test of the program alone, VASP made r²SCAN+rVV10 single points on the same structures for 1099 steps of smaller fragments without spin. Its barriers differed from our DFT code's by a mean 0.004 eV (0.6% of their mean size), and by at most 0.03."], "outcome": "The top is a saddle that was converged on DFT's forces, with a negative curvature along its mode. DFT relaxations from its two sides gave the structures before and after it. Those could stop at 0.05 eV/Å, so either may be a shelf and no true minimum.", "top_above_the_reactants_eV": {"rev-vdW-DF2": 1.32, "r²SCAN+rVV10": 1.42, "optB88-vdW": 1.29, "RPBE": 1.35, "range": "0.13 eV, 10% of their mean size (0.13 eV without RPBE)"}, "reaction_energy_eV": {"rev-vdW-DF2": 1.16, "r²SCAN+rVV10": 1.29, "optB88-vdW": 1.14, "RPBE": 1.22, "range": "0.15 eV, 12% of their mean size (0.15 eV without RPBE)", "signs": "agree"}, "rates": {"about": "By transition-state theory, at kT/h over the highest in free energy of the top and the two sides, with no tunnelling, diffusion or count of equivalent paths. Where two fragments meet, a constant is per site, and is to be multiplied by both coverages. The adsorbate's atoms vibrate harmonically on a rigid slab, with imaginary modes and those under 50 cm⁻¹ raised to that, which understates the entropy of what is loosely bound.", "°C": [200, 300, 400], "forward": {"rev-vdW-DF2_zero_point_change_to_the_top_eV": -0.03, "rev-vdW-DF2_prefactor_over_the_top_at_300_°C_per_s": "7.8e+12", "log10_rate_constant_per_s": {"rev-vdW-DF2": [-0.9, 1.5, 3.3], "r²SCAN+rVV10": [-1.9, 0.7, 2.5], "optB88-vdW": [-0.6, 1.8, 3.5], "RPBE": [-1.2, 1.3, 3.0], "range": [1.3, 1.1, 1.0], "range_without_RPBE": [1.3, 1.1, 1.0]}}, "backward": {"rev-vdW-DF2_zero_point_change_to_the_top_eV": -0.02, "rev-vdW-DF2_prefactor_over_the_top_at_300_°C_per_s": "5.4e+12", "log10_rate_constant_per_s": {"rev-vdW-DF2": [11.3, 11.6, 11.8], "r²SCAN+rVV10": [11.6, 11.8, 12.0], "optB88-vdW": [11.4, 11.6, 11.8], "RPBE": [11.6, 11.8, 11.9], "range": [0.3, 0.2, 0.2], "range_without_RPBE": [0.3, 0.2, 0.2]}}}, "in_rev-vdW-DF2": {"apart": {"MoO(NH2)*": "Mo to 4 Mo; N to 1 Mo; O to 1 Mo", "MoO*": "Mo to 4 Mo; O to 1 Mo", "NH2*": "N to 2 Mo"}, "along_the_path": {"before": {"eV_against_the_top_on_the_structures_mesh": -1.32, "parting_Mo1–N2_Å": 2.11, "bonded": "Mo to 4 Mo; N to 1 Mo; O to 1 Mo"}, "top": {"eV_against_the_top_on_the_structures_mesh": 0.0, "parting_Mo1–N2_Å": 2.98, "bonded": "Mo to 4 Mo; N to 2 Mo; O to 1 Mo"}, "after": {"eV_against_the_top_on_the_structures_mesh": -0.11, "parting_Mo1–N2_Å": 3.66, "bonded": "Mo to 4 Mo; N to 2 Mo; O to 1 Mo"}}, "at_the_top": {"bonds_to_the_slab_Å": {"Mo1–Mo(s)": [2.56, 2.69, 2.78, 2.78], "N2–Mo(s)": [2.16, 2.49], "O5–Mo(s)": [2.03]}, "own_bonds_Å": {"N2–H3": 1.02, "N2–H4": 1.03, "Mo1–O5": 1.81}, "bader_charge_e": -0.87, "bader_charges_e": {"Mo1": 0.57, "N2": -1.19, "H3": 0.34, "H4": 0.34, "O5": -0.94}, "work_function_eV": {"clean": 4.15, "with_it": 3.89}, "d_band_centre_of_the_bonded_atoms_when_clean_eV": -0.31, "largest_move_of_a_slab_atom_Å": 0.27, "wavenumbers_cm-1": "176i 102 124 179 225 261 408 433 583 622 711 729 1472 3308 3427", "structure_Å": "Mo1 0.00 0.00 1.49; N2 1.66 2.48 1.53; H3 2.45 2.39 2.17; H4 0.82 2.75 2.06; O5 -1.18 -1.34 1.77; Mo(s) 1.53 1.41 -0.35; Mo(s) -1.46 -1.63 -0.22; Mo(s) -1.43 1.25 -0.22; Mo(s) 1.46 -1.49 -0.21; Mo(s) 1.59 4.25 -0.22"}}, "run_times": ["a search for a fragment's poses with the learned potential PET-MAD (113 atoms): 949 s on 16 vCPUs (Intel Xeon).", "a search for a step's saddles with the learned potential PET-MAD (113 atoms): 520 s on 16 vCPUs (Intel Xeon).", "rev-vdW-DF2 search for a saddle and its ends in our DFT code, with the learned potential PET-MAD choosing the steps (113 atoms): 1,138 s on 16 vCPUs (Intel Xeon).", "rev-vdW-DF2 relaxation of a slab in our DFT code (108 atoms): 56 s on 16 vCPUs (AMD EPYC).", "rev-vdW-DF2 single point on a slab in our DFT code, with a search for lower electronic states, 3 runs (108 to 113 atoms): 35 to 541 s each on 16 vCPUs (AMD EPYC, Intel Xeon).", "r²SCAN+rVV10 single point on a slab in our DFT code, with a search for lower electronic states, 2 runs (108 to 113 atoms): 233 to 332 s each on 16 vCPUs (AMD EPYC, Intel Xeon).", "optB88-vdW single point on a slab in our DFT code, with a search for lower electronic states, 2 runs (108 to 113 atoms): 145 to 247 s each on 16 vCPUs (Intel Xeon).", "RPBE single point on a slab in our DFT code, with a search for lower electronic states, 2 runs (108 to 113 atoms): 74 to 180 s each on 16 vCPUs (AMD EPYC, Intel Xeon).", "searches for saddles and their ends with a learned potential, and not DFT (113 atoms): 27 s on one shared H100.", "rev-vdW-DF2 force constants of an adsorbate by finite differences in our DFT code (113 atoms): 497 s on 16 vCPUs (AMD EPYC)."]}